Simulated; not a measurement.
{"formula": "La2PdZn3", "space_group": "Pmm2", "property": "vacancy", "of": {"defect": "Zn vacancy", "site": ["Zn", "1d", 0.5, 0.5, 0.1462], "charge": 0}, "method": {"name": "r²SCAN supercell, relaxed in a fixed cell", "program": "dft", "known_error": "In 25 pure metals the vacancy's energy was 0.3 eV from the measured one on average and up to 1.1 eV off; no alloy or metallic compound was checked, and of magnetic compounds only two oxides, whose O vacancies were 0.3 and 0.9 eV too high."}, "notes": ["It is in a supercell of 48 atoms that repeats every 11.0 Å.", "In the compound the chemical potential of Zn is at most its element's, and wherever it is lower, the vacancy costs less by as much.", "An element's sites are numbered in the order in which the structure lists them."], "structure": {"cell": {"a": 3.861, "b": 4.508, "c": 7.834}, "sites": [["La", "1a", 0, 0, 0], ["La", "1b", 0, 0.5, 0.4742], ["Pd", "1c", 0.5, 0, 0.323], ["Zn", "1c", 0.5, 0, 0.6613], ["Zn", "1d", 0.5, 0.5, 0.1462], ["Zn", "1d", 0.5, 0.5, 0.8159]], "relaxed_in": "r²SCAN", "starting_structure": "a calculated one from the Alexandria database"}, "values": {"formation_energy_with_its_atom_put_in_its_element_eV": 0.99, "the_same_with_no_atom_moved_eV": 1.06, "element_as": "hcp Zn (space group P6_3/mmc)", "change_of_net_moment_muB": 0.0}, "ground_state": {"method": "r²SCAN", "program": "dft", "energy_above_hull_meV_per_atom": 20, "magnetic_order": "none"}, "notes_on_the_results": {"notes": ["Of the sites that DFT relaxed, the cheapest is Zn2.", "Relaxing moves the nearest atoms: 1 Zn by 0.01 Å inwards; 2 Pd by 0.06 Å outwards.", "A learned potential (PET-OMat) gave DFT its first guesses. It finds the crystal itself ready to distort, which may be its own error, so it didn't look for other minima, and one may be lower. Also relaxed: Zn3, 0.15 eV higher (its largest move is Zn's 0.11 Å); Zn1, 0.31 eV higher (its largest move is Pd's 0.09 Å). That comparison is only on the relaxation's coarser k-points."]}, "run_times": {"this_property": ["The learned potential PET-OMat, relaxations of a supercell with a vacancy (47 atoms, 3 defect positions): 60 s on 16 vCPUs (AMD EPYC).", "r²SCAN relaxation in a fixed cell, 4 runs (16 k-points, 4 steps): from 39 s to 56 s (both of those: 47 atoms) on 16 vCPUs (Intel Xeon), summing to 3.2 min.", "r²SCAN single point, 10 runs (47 atoms): from 41 s (16 k-points) to 3.2 min (16 k-points, spin-polarised) on 16 vCPUs, summing to 15 min.", "r²SCAN single point, 2 runs (6 atoms): 16 s (128 k-points) and 66 s (1,024 k-points) on 4 vCPUs (Intel Xeon).", "Together these used 5.2 vCPU-hours.", "Its runs, timed or not, include those on the perfect crystal, but not any shared ones behind its element's energy."]}}